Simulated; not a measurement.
{"material": "amorphous GaNdO₃ on InGaAs₂", "family": "amorphous insulators on silicon, germanium and other cubic channels", "design": {"channel": "InGaAs2", "host": "Ga", "guest": "Nd", "share": 0.5, "nitrogen": 0}, "what": "one periodic stack of amorphous GaNdO₃ and InGaAs₂(001), with two interfaces", "formula": "Ga53In24Nd29As40O99", "method": "A stack is periodic, with two abrupt interfaces on InGaAs₂(001), and has no native oxide, interlayer, hydrogen or fixed charge. Both of the channel's faces end in Ga and In. The insulator has just enough extra anions to take the electrons of the faces' cut bonds. The channel is an unstrained, ordered cell of eight atoms, and not a random alloy. The insulator was melted and quenched between the faces by the learned potential PET-MAD, with every mass set to 25 u, under restraints that keep the channel whole, its back bonds free of anions, the anions apart and the film unpolarised. Then r²SCAN relaxed it for up to about eight steps at one k-point, with the channel's inner planes held, and lined up the two sides by the potentials at their atoms. The insulator's edges are medians over 6 cells of the glass alone, which PET-MAD quenched and r²SCAN relaxed. They are from PBE0 with 1/ε∞ of exact exchange, in one snapshot of PET-MAD's zero-point and 300 K vibrations. The channel's edges are HSE06's at r²SCAN's lattice, with the valence edge raised as spin–orbit coupling raises r²SCAN's. The code is our DFT code, but for the channel's lattice and spin–orbit shift and the glass's ε∞, which are VASP's.", "check_against_measurements": {"summary": "This method failed its check, against internal photoemission from one group on 12 channels and photoemission from seven groups on silicon. Between channels, a change in the insulator's conduction edge over the channel's valence edge was 0.68 eV off (root mean square), where 0.5 was allowed and predicting no change gives 0.70. A change of insulator was 0.69 eV off for electrons, against 0.64, and 0.87 for holes, against 0.92. Without silica, both were about twice as far off as predicting no change. Against internal photoemission, the conduction edges of insulators other than silica lay 0.5 eV too low on silicon, on average, and 0.5 eV too high on germanium. Barriers for holes were 0.7 eV too high on average, and Al₂O₃'s and HfO₂'s on silicon 0.9 to 2.3 eV too high. Nine of the alloy channels weren't compared, SiGe among them. The channel's gap, which the barrier for electrons subtracts, is unchecked, as are the density, the permittivity and the bonds.", "properties": {}}, "known_limit": "Where our DFT code holds a lanthanide's 4f shell in the core, it uses pslibrary's PAW files with an added f projector. That projector was set by agreement with VASP, so a repeat in VASP isn't wholly independent.", "caveats": ["The potential feels no long-range field, and it sets where the ions near the interface end up, and so the interface's dipole. Melting eight pairs again in r²SCAN moved their mean barriers by up to 0.7 eV, and the standard errors leave that out.", "A stack has a gap if r²SCAN gives it over 0.3 eV at its one k-point. The others are averaged in, and the mean is unsound if they are the majority.", "The learned potential treated Nd as La. DFT has Nd with its 4f shell in the core, so the edges leave out any 4f levels.", "By our own rule, a cell is partly crystallised if its cations' strongest Bragg peak is over half a perfect crystal's. Glassy ones have 0.15 to 0.4 of it, and some lie between.", "The hybrid's gaps of these glasses can miss those of real films by about 2 eV either way. Silica's is 9.9 eV against a measured 8.9 (Afanas'ev and Stesmans, 2000)."], "this_stack": {"electron_barrier_ev": 1.915, "hole_barrier_ev": 2.726, "r2scan_gap_at_one_k_point_ev": 1.324}, "mean_of_all_stacks": {"electron_barrier_ev": 2.08, "hole_barrier_ev": 2.563, "percent_with_a_gap": 100.0}, "partly_crystallised": false, "strongest_bragg_peak_of_the_cations": 0.165, "mean_atom_of_the_channel_faces": {"bonds_to_insulator_anions": 2.25, "bonds_to_insulator_cations": 0.062, "bonds_along_the_face": 0.0, "share_with_under_four_bonds": 0.125}, "largest_force_left_ev_angstrom": 0.069, "quench_ps": 14.4, "structure_from_learned_potential": {"lattice_angstrom": [[11.782, 0.0, 0.0], [0.0, 11.782, 0.0], [0.0, 0.0, 33.551]], "sites_fractional": [["Ga", 0.975, 0.9822, 0.4389], ["In", 0.2679, 0.2566, 0.45], ["Ga", 0.062, 0.5285, 0.4309], ["In", 0.2584, 0.7665, 0.4476], ["Ga", 0.4728, 0.9598, 0.4295], ["In", 0.77, 0.255, 0.4436], ["Ga", 0.5015, 0.4699, 0.438], ["In", 0.7749, 0.7555, 0.4384], ["As", 0.1314, 0.3634, 0.396], ["As", 0.39, 0.1329, 0.3971], ["As", 0.1108, 0.8693, 0.3979], ["As", 0.39, 0.627, 0.4004], ["As", 0.6274, 0.3634, 0.3955], ["As", 0.886, 0.1268, 0.3948], ["As", 0.6208, 0.8603, 0.3917], ["As", 0.8987, 0.6201, 0.3969], ["Ga", 0.0019, 0.2518, 0.3508], ["In", 0.2487, 0.0016, 0.3548], ["Ga", 0.0032, 0.7541, 0.3507], ["In", 0.2578, 0.5048, 0.3525], ["Ga", 0.5007, 0.2477, 0.3507], ["In", 0.749, 0.0018, 0.3509], ["Ga", 0.4965, 0.7426, 0.3505], ["In", 0.7523, 0.5, 0.3517], ["As", 0.1151, 0.125, 0.3073], ["As", 0.385, 0.375, 0.3073], ["As", 0.1151, 0.625, 0.3073], ["As", 0.385, 0.875, 0.3073], ["As", 0.6151, 0.125, 0.3073], ["As", 0.885, 0.375, 0.3073], ["As", 0.6151, 0.625, 0.3073], ["As", 0.885, 0.875, 0.3073], ["Ga", 0.0, 0.0, 0.2634], ["In", 0.25, 0.25, 0.2634], ["Ga", 0.0, 0.5, 0.2634], ["In", 0.25, 0.75, 0.2634], ["Ga", 0.5, 0.0, 0.2634], ["In", 0.75, 0.25, 0.2634], ["Ga", 0.5, 0.5, 0.2634], ["In", 0.75, 0.75, 0.2634], ["As", 0.1151, 0.375, 0.2195], ["As", 0.385, 0.125, 0.2195], ["As", 0.1151, 0.875, 0.2195], ["As", 0.385, 0.625, 0.2195], ["As", 0.6151, 0.375, 0.2195], ["As", 0.885, 0.125, 0.2195], ["As", 0.6151, 0.875, 0.2195], ["As", 0.885, 0.625, 0.2195], ["Ga", 0.0, 0.25, 0.1756], ["In", 0.25, 0.0, 0.1756], ["Ga", 0.0, 0.75, 0.1756], ["In", 0.25, 0.5, 0.1756], ["Ga", 0.5, 0.25, 0.1756], ["In", 0.75, 0.0, 0.1756], ["Ga", 0.5, 0.75, 0.1756], ["In", 0.75, 0.5, 0.1756], ["As", 0.1151, 0.125, 0.1317], ["As", 0.385, 0.375, 0.1317], ["As", 0.1151, 0.625, 0.1317], ["As", 0.385, 0.875, 0.1317], ["As", 0.6151, 0.125, 0.1317], ["As", 0.885, 0.375, 0.1317], ["As", 0.6151, 0.625, 0.1317], ["As", 0.885, 0.875, 0.1317], ["Ga", 0.9962, 0.0059, 0.0894], ["In", 0.2451, 0.257, 0.086], ["Ga", 0.0039, 0.4986, 0.087], ["In", 0.2511, 0.748, 0.0877], ["Ga", 0.4954, 0.0081, 0.088], ["In", 0.7572, 0.2431, 0.0887], ["Ga", 0.4982, 0.5055, 0.0878], ["In", 0.752, 0.7449, 0.086], ["As", 0.1339, 0.3987, 0.0389], ["As", 0.3738, 0.1247, 0.0403], ["As", 0.1173, 0.8872, 0.0488], ["As", 0.379, 0.635, 0.0358], ["As", 0.6368, 0.3887, 0.0477], ["As", 0.8971, 0.1334, 0.0405], ["As", 0.6131, 0.8883, 0.0452], ["As", 0.9018, 0.6306, 0.0444], ["Ga", 0.0211, 0.2681, 0.9976], ["In", 0.2131, 0.0011, 0.991], ["Ga", 0.0084, 0.7874, 0.9976], ["In", 0.2144, 0.5766, 0.9819], ["Ga", 0.4889, 0.2812, 0.0189], ["In", 0.7733, 0.985, 0.0031], ["Ga", 0.4652, 0.8065, 0.0024], ["In", 0.7995, 0.4801, 0.0015], ["O", 0.8781, 0.2976, 0.4905], ["O", 0.8866, 0.4699, 0.817], ["Nd", 0.1314, 0.26, 0.848], ["Nd", 0.4149, 0.8483, 0.9099], ["O", 0.6947, 0.635, 0.8158], ["O", 0.3162, 0.1919, 0.8849], ["O", 0.7931, 0.0932, 0.8647], ["O", 0.1207, 0.4431, 0.6776], ["Ga", 0.9023, 0.1009, 0.6667], ["O", 0.3282, 0.1587, 0.5001], ["O", 0.2543, 0.9061, 0.7643], ["O", 0.9002, 0.6389, 0.684], ["O", 0.8045, 0.8414, 0.6733], ["O", 0.2066, 0.0278, 0.5683], ["Nd", 0.2733, 0.3153, 0.6623], ["O", 0.3843, 0.3906, 0.4639], ["Ga", 0.2365, 0.228, 0.7596], ["Nd", 0.8045, 0.2553, 0.5605], ["O", 0.2419, 0.125, 0.7179], ["Ga", 0.4457, 0.1196, 0.8692], ["O", 0.5373, 0.7509, 0.9573], ["O", 0.6643, 0.421, 0.8762], ["Nd", 0.8044, 0.3063, 0.8472], ["Nd", 0.3417, 0.9545, 0.5191], ["Nd", 0.379, 0.9559, 0.714], ["O", 0.519, 0.5218, 0.7216], ["Nd", 0.2921, 0.3032, 0.9413], ["O", 0.3996, 0.7363, 0.4957], ["Nd", 0.7096, 0.9871, 0.5031], ["O", 0.5814, 0.4715, 0.4873], ["O", 0.9853, 0.5497, 0.6044], ["Nd", 0.261, 0.7151, 0.7729], ["O", 0.9981, 0.2097, 0.6964], ["O", 0.0849, 0.6713, 0.8832], ["Nd", 0.9633, 0.0119, 0.9177], ["Nd", 0.2165, 0.2421, 0.5574], ["O", 0.0367, 0.0759, 0.8498], ["Ga", 0.1475, 0.7729, 0.9209], ["O", 0.455, 0.7648, 0.7594], ["O", 0.5378, 0.1779, 0.8269], ["Ga", 0.1105, 0.0936, 0.6922], ["O", 0.068, 0.6686, 0.966], ["Ga", 0.4813, 0.0967, 0.6054], ["O", 0.1106, 0.7103, 0.71], ["O", 0.7104, 0.5638, 0.9572], ["O", 0.6104, 0.8393, 0.5524], ["O", 0.7664, 0.0071, 0.9414], ["O", 0.957, 0.6764, 0.5193], ["O", 0.8661, 0.8395, 0.9835], ["Nd", 0.3622, 0.5476, 0.5174], ["O", 0.142, 0.2982, 0.493], ["Ga", 0.5044, 0.6872, 0.7152], ["O", 0.6148, 0.3058, 0.5728], ["O", 0.12, 0.1655, 0.9676], ["O", 0.7811, 0.5375, 0.5539], ["Nd", 0.7448, 0.7666, 0.9317], ["O", 0.2887, 0.6856, 0.9313], ["O", 0.3965, 0.7688, 0.5906], ["O", 0.3924, 0.3789, 0.5506], ["O", 0.1699, 0.1336, 0.6423], ["Nd", 0.2684, 0.5767, 0.8683], ["Nd", 0.9235, 0.7398, 0.836], ["O", 0.0866, 0.2803, 0.7735], ["O", 0.654, 0.3721, 0.7907], ["Nd", 0.7569, 0.5285, 0.7604], ["Ga", 0.2462, 0.0092, 0.6211], ["Nd", 0.7808, 0.8891, 0.7425], ["O", 0.6304, 0.8717, 0.8841], ["O", 0.6744, 0.701, 0.4866], ["Ga", 0.0102, 0.2182, 0.4966], ["Ga", 0.5453, 0.7265, 0.5879], ["O", 0.5606, 0.6391, 0.8844], ["O", 0.0707, 0.6535, 0.7928], ["O", 0.8619, 0.1751, 0.7876], ["Ga", 0.7429, 0.6831, 0.6717], ["O", 0.6775, 0.1737, 0.4889], ["Ga", 0.482, 0.3575, 0.5955], ["Nd", 0.5044, 0.2512, 0.5104], ["O", 0.4628, 0.4447, 0.64], ["O", 0.1753, 0.8196, 0.504], ["O", 0.7653, 0.099, 0.6959], ["Nd", 0.667, 0.2191, 0.7493], ["Ga", 0.1404, 0.5339, 0.5979], ["Ga", 0.3148, 0.7573, 0.6356], ["O", 0.1537, 0.6053, 0.4654], ["Nd", 0.499, 0.3794, 0.8388], ["O", 0.5417, 0.085, 0.909], ["O", 0.9234, 0.3752, 0.9721], ["O", 0.3949, 0.4368, 0.8961], ["O", 0.0096, 0.1917, 0.5528], ["Ga", 0.9489, 0.2564, 0.7482], ["Ga", 0.0316, 0.4962, 0.797], ["Nd", 0.9838, 0.4991, 0.9146], ["O", 0.8293, 0.6257, 0.8877], ["Ga", 0.6954, 0.5717, 0.8664], ["O", 0.346, 0.7439, 0.8392], ["O", 0.3298, 0.9292, 0.4475], ["Ga", 0.1061, 0.6829, 0.5141], ["Nd", 0.9996, 0.8127, 0.6546], ["Nd", 0.5476, 0.7704, 0.8232], ["Nd", 0.0028, 0.9901, 0.5556], ["Ga", 0.8972, 0.6379, 0.5677], ["O", 0.4861, 0.0749, 0.5518], ["Ga", 0.3871, 0.4704, 0.7492], ["O", 0.9024, 0.858, 0.891], ["O", 0.2024, 0.8711, 0.6421], ["O", 0.6589, 0.7121, 0.7187], ["O", 0.091, 0.89, 0.9567], ["O", 0.8514, 0.9026, 0.461], ["Ga", 0.5251, 0.0375, 0.7987], ["Nd", 0.5226, 0.5432, 0.9446], ["Ga", 0.6939, 0.1952, 0.6564], ["O", 0.4252, 0.9823, 0.8392], ["Nd", 0.9206, 0.4346, 0.6697], ["O", 0.9688, 0.3223, 0.8826], ["Nd", 0.739, 0.9125, 0.6112], ["O", 0.929, 0.0052, 0.6233], ["Nd", 0.2219, 0.9723, 0.8282], ["O", 0.6251, 0.087, 0.6264], ["O", 0.9814, 0.5003, 0.7434], ["O", 0.5001, 0.0773, 0.7469], ["Ga", 0.9843, 0.6572, 0.7369], ["O", 0.6471, 0.7304, 0.6287], ["O", 0.175, 0.4584, 0.9336], ["O", 0.5384, 0.6143, 0.5493], ["O", 0.4423, 0.3645, 0.9768], ["O", 0.2149, 0.631, 0.6365], ["O", 0.2212, 0.8941, 0.8919], ["O", 0.5341, 0.9286, 0.4811], ["O", 0.8621, 0.7175, 0.7629], ["O", 0.6081, 0.2941, 0.6862], ["O", 0.2646, 0.1602, 0.8067], ["O", 0.7191, 0.517, 0.6722], ["O", 0.295, 0.5729, 0.7241], ["Ga", 0.6783, 0.0189, 0.8951], ["O", 0.8956, 0.7857, 0.5915], ["O", 0.0144, 0.0629, 0.4846], ["O", 0.3621, 0.9033, 0.9756], ["Ga", 0.8967, 0.0529, 0.8236], ["O", 0.3361, 0.3294, 0.7357], ["O", 0.9003, 0.9184, 0.799], ["Ga", 0.6665, 0.5663, 0.5201], ["O", 0.391, 0.5068, 0.802], ["O", 0.4049, 0.7635, 0.6811], ["Ga", 0.546, 0.7776, 0.5046], ["O", 0.8068, 0.051, 0.5558], ["O", 0.3963, 0.2299, 0.6129], ["O", 0.1385, 0.4517, 0.834], ["O", 0.3937, 0.0077, 0.6395], ["Ga", 0.5807, 0.4481, 0.6752], ["O", 0.1945, 0.3885, 0.603], ["O", 0.0008, 0.9863, 0.6976], ["O", 0.1888, 0.592, 0.5497], ["O", 0.641, 0.9362, 0.7925], ["O", 0.8269, 0.3395, 0.7294], ["Ga", 0.1798, 0.5816, 0.688], ["O", 0.8312, 0.2419, 0.6347]]}, "structure_after_r2scan": {"lattice_angstrom": [[11.782, 0.0, 0.0], [0.0, 11.782, 0.0], [0.0, 0.0, 33.551]], "sites_fractional": [["Ga", 0.9689, 0.9739, 0.4414], ["In", 0.2612, 0.2492, 0.4525], ["Ga", 0.0606, 0.5258, 0.4322], ["In", 0.2584, 0.7571, 0.4498], ["Ga", 0.468, 0.9548, 0.4322], ["In", 0.7595, 0.2415, 0.4477], ["Ga", 0.4998, 0.4576, 0.4402], ["In", 0.7659, 0.7473, 0.438], ["As", 0.1294, 0.3603, 0.3973], ["As", 0.3871, 0.1288, 0.3986], ["As", 0.1082, 0.8634, 0.3999], ["As", 0.3917, 0.6205, 0.4015], ["As", 0.6263, 0.3554, 0.3966], ["As", 0.8855, 0.1246, 0.3971], ["As", 0.6158, 0.8584, 0.3925], ["As", 0.8981, 0.618, 0.3971], ["Ga", 0.9994, 0.2499, 0.3518], ["In", 0.2452, 0.9978, 0.3561], ["Ga", 0.0021, 0.7531, 0.3512], ["In", 0.2566, 0.5026, 0.3535], ["Ga", 0.4977, 0.2439, 0.3515], ["In", 0.7479, 0.0004, 0.3524], ["Ga", 0.494, 0.7395, 0.351], ["In", 0.7499, 0.4965, 0.353], ["As", 0.1151, 0.125, 0.3073], ["As", 0.385, 0.375, 0.3073], ["As", 0.1151, 0.625, 0.3073], ["As", 0.385, 0.875, 0.3073], ["As", 0.6151, 0.125, 0.3073], ["As", 0.885, 0.375, 0.3073], ["As", 0.6151, 0.625, 0.3073], ["As", 0.885, 0.875, 0.3073], ["Ga", 0.0, 0.0, 0.2634], ["In", 0.25, 0.25, 0.2634], ["Ga", 0.0, 0.5, 0.2634], ["In", 0.25, 0.75, 0.2634], ["Ga", 0.5, 0.0, 0.2634], ["In", 0.75, 0.25, 0.2634], ["Ga", 0.5, 0.5, 0.2634], ["In", 0.75, 0.75, 0.2634], ["As", 0.1151, 0.375, 0.2195], ["As", 0.385, 0.125, 0.2195], ["As", 0.1151, 0.875, 0.2195], ["As", 0.385, 0.625, 0.2195], ["As", 0.6151, 0.375, 0.2195], ["As", 0.885, 0.125, 0.2195], ["As", 0.6151, 0.875, 0.2195], ["As", 0.885, 0.625, 0.2195], ["Ga", 0.0, 0.25, 0.1756], ["In", 0.25, 0.0, 0.1756], ["Ga", 0.0, 0.75, 0.1756], ["In", 0.25, 0.5, 0.1756], ["Ga", 0.5, 0.25, 0.1756], ["In", 0.75, 0.0, 0.1756], ["Ga", 0.5, 0.75, 0.1756], ["In", 0.75, 0.5, 0.1756], ["As", 0.1151, 0.125, 0.1317], ["As", 0.385, 0.375, 0.1317], ["As", 0.1151, 0.625, 0.1317], ["As", 0.385, 0.875, 0.1317], ["As", 0.6151, 0.125, 0.1317], ["As", 0.885, 0.375, 0.1317], ["As", 0.6151, 0.625, 0.1317], ["As", 0.885, 0.875, 0.1317], ["Ga", 0.995, 0.0068, 0.0873], ["In", 0.2454, 0.2568, 0.0849], ["Ga", 0.0009, 0.5014, 0.0863], ["In", 0.2481, 0.7504, 0.0864], ["Ga", 0.494, 0.0083, 0.087], ["In", 0.7566, 0.2434, 0.0874], ["Ga", 0.4977, 0.5059, 0.0865], ["In", 0.7483, 0.7468, 0.0854], ["As", 0.1283, 0.3981, 0.0385], ["As", 0.3707, 0.1212, 0.0383], ["As", 0.1104, 0.8843, 0.0456], ["As", 0.3707, 0.6296, 0.0349], ["As", 0.6354, 0.3887, 0.0461], ["As", 0.891, 0.1287, 0.037], ["As", 0.6028, 0.8806, 0.0433], ["As", 0.8966, 0.632, 0.043], ["Ga", 0.0193, 0.2691, 0.9949], ["In", 0.2037, 0.9975, 0.9865], ["Ga", 0.9991, 0.7857, 0.9932], ["In", 0.205, 0.5681, 0.9797], ["Ga", 0.4843, 0.2815, 0.0179], ["In", 0.7618, 0.9738, 0.0005], ["Ga", 0.4526, 0.7991, 0.9991], ["In", 0.7976, 0.4812, 0.9981], ["O", 0.8629, 0.2743, 0.4971], ["O", 0.8731, 0.4434, 0.815], ["Nd", 0.1117, 0.2381, 0.8523], ["Nd", 0.3998, 0.8324, 0.9062], ["O", 0.6788, 0.61, 0.8131], ["O", 0.295, 0.1853, 0.8845], ["O", 0.7716, 0.0756, 0.8624], ["O", 0.113, 0.429, 0.6785], ["Ga", 0.8913, 0.0802, 0.6694], ["O", 0.3209, 0.146, 0.5013], ["O", 0.2353, 0.8839, 0.766], ["O", 0.891, 0.6235, 0.6821], ["O", 0.7954, 0.8266, 0.6747], ["O", 0.1997, 0.0169, 0.5698], ["Nd", 0.2576, 0.2943, 0.6628], ["O", 0.3812, 0.381, 0.4667], ["Ga", 0.2151, 0.2206, 0.7608], ["Nd", 0.793, 0.2215, 0.5647], ["O", 0.2268, 0.1084, 0.7219], ["Ga", 0.4203, 0.1063, 0.8674], ["O", 0.5234, 0.7394, 0.9547], ["O", 0.6536, 0.3995, 0.8742], ["Nd", 0.7886, 0.2842, 0.8452], ["Nd", 0.3316, 0.9463, 0.5194], ["Nd", 0.3628, 0.9392, 0.7161], ["O", 0.5072, 0.505, 0.7233], ["Nd", 0.2886, 0.2994, 0.9401], ["O", 0.3907, 0.7217, 0.4966], ["Nd", 0.7021, 0.9682, 0.5037], ["O", 0.5795, 0.4577, 0.4892], ["O", 0.9833, 0.535, 0.6051], ["Nd", 0.2544, 0.6971, 0.7762], ["O", 0.9875, 0.1919, 0.6996], ["O", 0.0752, 0.6603, 0.8793], ["Nd", 0.9341, 0.986, 0.915], ["Nd", 0.209, 0.2241, 0.5589], ["O", 0.0167, 0.0552, 0.8505], ["Ga", 0.1371, 0.7606, 0.9178], ["O", 0.4427, 0.7481, 0.7608], ["O", 0.5157, 0.162, 0.8256], ["Ga", 0.0989, 0.076, 0.6944], ["O", 0.0649, 0.6679, 0.9631], ["Ga", 0.4696, 0.0758, 0.6087], ["O", 0.0982, 0.6933, 0.7096], ["O", 0.7007, 0.5594, 0.9553], ["O", 0.6095, 0.8279, 0.5537], ["O", 0.7437, 0.9947, 0.9387], ["O", 0.9597, 0.6605, 0.5204], ["O", 0.8567, 0.8343, 0.9766], ["Nd", 0.3605, 0.5304, 0.5188], ["O", 0.1321, 0.2808, 0.4958], ["Ga", 0.4926, 0.6726, 0.7164], ["O", 0.6034, 0.2812, 0.5744], ["O", 0.1266, 0.1737, 0.9663], ["O", 0.7736, 0.5376, 0.5559], ["Nd", 0.7265, 0.7492, 0.9258], ["O", 0.2805, 0.6702, 0.9284], ["O", 0.393, 0.7626, 0.5926], ["O", 0.3857, 0.3627, 0.5525], ["O", 0.1595, 0.1191, 0.645], ["Nd", 0.2572, 0.5543, 0.8684], ["Nd", 0.918, 0.714, 0.8336], ["O", 0.0653, 0.2863, 0.7768], ["O", 0.6408, 0.3502, 0.7898], ["Nd", 0.7463, 0.5034, 0.7591], ["Ga", 0.2343, 0.9944, 0.6229], ["Nd", 0.767, 0.862, 0.7436], ["O", 0.6044, 0.8594, 0.8817], ["O", 0.6661, 0.6917, 0.486], ["Ga", 0.9998, 0.2021, 0.5014], ["Ga", 0.5399, 0.7163, 0.5889], ["O", 0.5715, 0.6305, 0.8849], ["O", 0.0664, 0.6167, 0.7908], ["O", 0.8455, 0.156, 0.7876], ["Ga", 0.7345, 0.6663, 0.6727], ["O", 0.6611, 0.1511, 0.489], ["Ga", 0.4717, 0.3362, 0.5978], ["Nd", 0.4955, 0.2326, 0.5143], ["O", 0.4537, 0.4232, 0.6425], ["O", 0.171, 0.8126, 0.5069], ["O", 0.7541, 0.0784, 0.6986], ["Nd", 0.6548, 0.1964, 0.7492], ["Ga", 0.1381, 0.5164, 0.5986], ["Ga", 0.3064, 0.7454, 0.6364], ["O", 0.1562, 0.5986, 0.4664], ["Nd", 0.4914, 0.3604, 0.8372], ["O", 0.5171, 0.0717, 0.9072], ["O", 0.924, 0.3786, 0.9691], ["O", 0.3926, 0.4282, 0.8948], ["O", 0.0024, 0.1744, 0.5572], ["Ga", 0.9307, 0.2424, 0.7493], ["Ga", 0.0215, 0.4584, 0.7955], ["Nd", 0.9796, 0.4779, 0.907], ["O", 0.8259, 0.6038, 0.8843], ["Ga", 0.6923, 0.5477, 0.8636], ["O", 0.3474, 0.7143, 0.8405], ["O", 0.3238, 0.9227, 0.4485], ["Ga", 0.1091, 0.6721, 0.5164], ["Nd", 0.9889, 0.7973, 0.6569], ["Nd", 0.5416, 0.7475, 0.8226], ["Nd", 0.9972, 0.9746, 0.5589], ["Ga", 0.8975, 0.6266, 0.5689], ["O", 0.4683, 0.0593, 0.5549], ["Ga", 0.3728, 0.4548, 0.7494], ["O", 0.8748, 0.8369, 0.8855], ["O", 0.1869, 0.8538, 0.6408], ["O", 0.6479, 0.6971, 0.7194], ["O", 0.0782, 0.8886, 0.9522], ["O", 0.8406, 0.8955, 0.4608], ["Ga", 0.5097, 0.0163, 0.7988], ["Nd", 0.5132, 0.5374, 0.9418], ["Ga", 0.6824, 0.1721, 0.6583], ["O", 0.4009, 0.9687, 0.8378], ["Nd", 0.9129, 0.4232, 0.6717], ["O", 0.9454, 0.2974, 0.883], ["Nd", 0.7372, 0.8928, 0.6114], ["O", 0.9199, 0.9887, 0.6251], ["Nd", 0.1998, 0.9624, 0.826], ["O", 0.6171, 0.0625, 0.6273], ["O", 0.9577, 0.4786, 0.7412], ["O", 0.4887, 0.0561, 0.7467], ["Ga", 0.9774, 0.6344, 0.7378], ["O", 0.6454, 0.7142, 0.6285], ["O", 0.1682, 0.4481, 0.9313], ["O", 0.531, 0.6088, 0.5483], ["O", 0.4347, 0.3663, 0.9766], ["O", 0.2145, 0.6134, 0.6371], ["O", 0.2106, 0.8766, 0.8876], ["O", 0.5234, 0.9155, 0.4841], ["O", 0.8541, 0.6936, 0.7634], ["O", 0.5949, 0.2709, 0.6881], ["O", 0.2349, 0.1481, 0.8074], ["O", 0.7094, 0.4981, 0.6769], ["O", 0.2855, 0.5647, 0.7263], ["Ga", 0.6537, 0.0059, 0.8931], ["O", 0.8997, 0.7762, 0.5923], ["O", 0.0052, 0.0467, 0.4888], ["O", 0.3492, 0.8945, 0.9717], ["Ga", 0.8775, 0.0298, 0.8228], ["O", 0.3116, 0.3185, 0.7345], ["O", 0.8902, 0.8956, 0.7982], ["Ga", 0.6625, 0.5582, 0.5205], ["O", 0.371, 0.4797, 0.8032], ["O", 0.3954, 0.7542, 0.6826], ["Ga", 0.5365, 0.7634, 0.5069], ["O", 0.7989, 0.0267, 0.557], ["O", 0.3832, 0.2103, 0.6147], ["O", 0.1116, 0.4318, 0.8425], ["O", 0.3789, 0.9923, 0.6443], ["Ga", 0.5712, 0.4269, 0.678], ["O", 0.1876, 0.3695, 0.6037], ["O", 0.9908, 0.9672, 0.6989], ["O", 0.1913, 0.576, 0.5506], ["O", 0.6264, 0.9149, 0.7925], ["O", 0.809, 0.3193, 0.7287], ["Ga", 0.1741, 0.5675, 0.6883], ["O", 0.8187, 0.2219, 0.6363]]}, "definitions": "The barrier for holes is the channel's valence edge less the insulator's, and that for electrons is the insulator's conduction edge less the channel's. By our own rule, the glass's valence edge passes over one filled level for every 20 anions, which in oxides usually puts it 0.2 to 0.7 eV under the highest, and with nitrogen can put it further. Its conduction edge passes over up to as many empty levels that are spread over fewer than ten atoms.", "run_times": ["r²SCAN and HSE06 on the channel's crystal in our DFT code (8 atoms): 279 s on 16 vCPUs (AMD EPYC).", "melt, quench and vibrations of the glass with PET-MAD, 6 runs (105 atoms): 993 to 2,172 s each on 4 vCPUs (AMD EPYC, Intel Xeon).", "r²SCAN relaxation of the glass in our DFT code, 6 runs (105 atoms): 308 to 794 s each on 16 vCPUs (AMD EPYC, Intel Xeon).", "levels of the glass in our DFT code, once with HSE06 and twice with dielectric-dependent PBE0, 6 runs (105 atoms): 303 to 572 s each on 16 vCPUs (AMD EPYC, Intel Xeon).", "melt and quench of the insulator on the channel with PET-MAD, 10 runs (245 atoms): 1,145 to 1,378 s each on 16 vCPUs (AMD EPYC).", "r²SCAN relaxation of the stack in our DFT code, 10 runs (245 atoms): 418 to 848 s each on 16 vCPUs (AMD EPYC, Intel Xeon)."]}